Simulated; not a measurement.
{"formula": "BaNbO3", "space_group": "Pm-3m", "property": "surface energy and work function", "of": {"face": "(1 1 1)", "terminations": ["Nb, with BaO3 at 1.18 Å beneath it as cut", "BaO3, with Nb at 1.18 Å beneath it as cut"]}, "method": {"name": "r²SCAN on a slab", "program": "dft", "known_error": "In our r²SCAN tests, work functions were 0.2 eV too low on average and up to 0.7 (37 faces of 16 crystals), and five elements' mean surface energies within 21% of measurement; compounds' are untested."}, "notes": ["The surface stress is rough: in our test on one face of a metal, it went from 0.8 to 1.9 N/m with the mesh and the thickness.", "The cut breaks 20.6 Ba–O (2.90 Å) and 10.3 Nb–O (2.05 Å) bonds per nm², for the two new faces together.", "The slab's two sides differ, so its energy and stress are their means, and any pair of numbers is in the order of the terminations.", "The slab is bare and stoichiometric. A learned potential (PET-OMat) chose its cut and starting positions, from which r²SCAN relaxed it, with its middle held. A reconstruction may have been missed, and no other thickness was tried."], "structure": {"cell": {"a": 4.1}, "sites": [["Ba", "1a", 0, 0, 0], ["Nb", "1b", 0.5, 0.5, 0.5], ["O", "3c", 0, 0.5, 0.5]], "relaxed_in": "r²SCAN", "starting_structure": "a calculated one from the Materials Project", "slab": {"atoms": 30, "thickness_A": 14.2, "surface_cell": {"a": 5.8, "b": 5.8, "gamma": 60.0}}}, "values": {"mean_surface_energy_J_per_m2": 1.73, "work_function_eV": [4.01, 2.03], "mean_tensile_surface_stress_averaged_over_directions_N_per_m": -1.6, "outer_atoms_move_out_from_slab_middle_A": [{"Nb": -0.34}, {"Ba": 0.13, "O": -0.12}]}, "ground_state": {"method": "r²SCAN", "program": "dft", "energy_above_hull_meV_per_atom": 0, "magnetic_order": "none"}, "notes_on_the_results": {"notes": ["Another cut of this face gives 1.6 J/m²."]}, "run_times": {"this_property": ["The learned potential PET-OMat, first guess at the structure, which DFT may not use (5 atoms): 10 s on 4 vCPUs (AMD EPYC).", "The learned potential PET-OMat, screening and relaxations of candidate slabs, 3 runs (at most 112 atoms): from 34 s (1 face) to 2.5 min (7 faces) on 16 vCPUs (AMD EPYC), summing to 3.6 min.", "r²SCAN relaxation in a fixed cell, 5 runs (cell with vacuum): from 42 s (20 atoms, 81 k-points, 4 steps) to 14 min (60 atoms, 28 k-points, 10 steps) on 16 vCPUs, summing to 20 min.", "r²SCAN single point, 6 runs: from 15 s (20 atoms, 196 k-points, cell with vacuum) to 2.7 min (60 atoms, 60 k-points, cell with vacuum) on 16 vCPUs (AMD EPYC), summing to 5.9 min.", "r²SCAN single point, 3 runs (5 atoms): from 26 s (2,800 k-points) to 43 s (3,220 k-points) on 4 vCPUs, summing to 1.7 min.", "Together these used 8.1 vCPU-hours.", "These runs were for 5 cuts of its faces together."]}}